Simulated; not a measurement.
{"formula": "Pt2CdZn", "space_group": "P4/mmm", "property": "Seebeck coefficient against doping and temperature", "of": {"carriers": "electrons"}, "method": {"name": "Boltzmann equation at a constant relaxation time, on HSE06's bands with spin–orbit coupling, as our own script fitted them to its levels and r²SCAN's", "program": "The DFT code and BoltzTraP2 26.3.1", "known_error": "In our tests on five undoped semimetals at 300 K, it had the wrong sign in two, and missed the measured coefficients by 8 to 79 μV/K, while it gave another, Fe₂VAl, a false gap of about 1 eV. In later tests with the DFT code on ScAs and WSi₂, whose bands overlap by over 1 eV, it had the right signs, and missed their small coefficients by up to 7 μV/K. Our only test on a doped crystal whose bands overlap by over 0.1 eV in r²SCAN was Cu₃SbSe₄, which is really a semiconductor, and there it missed measured coefficients by up to 370 μV/K."}, "notes": ["Each mass is that of one parabolic band with as many electrons and the same conductivity or Seebeck coefficient. Those are of the electrons alone, and count the undoped crystal's own among them. The Seebeck mass is null where no such band was found.", "The values without an axis are for grains of all orientations side by side.", "While one sign of carrier conducts, the coefficient depends on how the relaxation time changes with energy, and not on its length. The second set of values has scattering in proportion to the density of states, which in doped crystals missed measurements by more, nearly always falling short, and sometimes had the wrong sign. Among undoped semimetals it had the measured sign in CoSi, NbP, NbAs, TaAs and ScAs, but on r²SCAN's bands not in Fe₂VAl.", "Doping only moves the Fermi level in the static crystal's bands, which is crude at 10²¹ per cm³. Phonon drag and polarons are left out, and whether the crystal can be so doped or so heated isn't calculated."], "caution": "Some of these results are doubtful; see the notes after them.", "structure": {"cell": {"a": 2.924, "c": 7.272}, "sites": [["Pt", "2g", 0, 0, 0.2755], ["Cd", "1c", 0.5, 0.5, 0], ["Zn", "1d", 0.5, 0.5, 0.5]], "relaxed_in": "r²SCAN", "starting_structure": "a measured one from the Crystallography Open Database"}, "values": {"seebeck_coefficient_microvolt_per_K": null}, "ground_state": {"method": "r²SCAN", "program": "dft", "energy_above_hull_meV_per_atom": 0, "magnetic_order": "none"}, "notes_on_the_results": {"notes": ["The interpolation misses further points by about 24 meV and puts a band edge 107 meV beyond every calculated level, which is more than our check allows. So the figures are only a guide, and aren't counted as this crystal's values.", "The bands are r²SCAN's, corrected by a fit to HSE06's own levels at 74 k-points. Near the edges the fit misses a point that is left out of it by about 14 meV, on average.", "The bands have an overlap of 4.08 eV, against an overlap of 3.38 eV in r²SCAN with spin–orbit coupling. A narrow gap or an overlap can change much with the method, and these results with it.", "Within 0.3 eV of their bottom, the conduction bands have minima at a point near k = (0.21, 0.03, 0) (4 valleys) and at a point near k = (0.06, 0, 0.27) (8 valleys, 0.28 eV higher). Here k is in the reciprocal axes of the conventional cell. Valleys with a barrier of under 15 meV between them count as one.", "BoltzTraP2 interpolated the bands from 851 k-points that symmetry leaves distinct, and misses further points in and around the overlap by about 24 meV.", "If the real crystal has a gap, even HSE06 may leave it too narrow or closed, since the structure was relaxed without one, which can move the bonds that set it.", "The undoped crystal's own electrons and holes change the coefficient by 10 μV/K or more up to 10²¹ per cm³ at 300 K, up to 10²¹ at 600 K and up to 10²¹ at 900 K, and the second set's often at heavier doping and lower temperature too. Those values, of which some even have their sign reversed, hang on the overlap, and on giving electrons and holes the same relaxation time.", "The undoped values hang on the overlap, and the coefficient above all on the assumption that electrons and holes have the same relaxation time. At 600 K the two sets disagree even in its sign, so the bands alone don't settle it.", "The highest power factor is sought among the dopings of 10¹⁷ to 10²¹ per cm³ that give the coefficient the carriers' own sign, and leave the Fermi level within 0.5 eV of the overlap. At 900 K it is still rising at one of those limits. At 300 and 600 K there is no such doping. At 900 K its coefficient is under 100 μV/K in size, so the carriers' own conduction of heat would leave a poor thermoelectric."]}, "run_times": {"this_property": ["r²SCAN+SOC single point with band energies, 7 runs (4 atoms, 784 k-points): from 9 s (bands at 72 k-points) to 15 s (bands at 134 k-points) on 16 vCPUs (AMD EPYC), summing to 81 s.", "r²SCAN+SOC single point with band energies, 4 runs (4 atoms, 784 k-points): from 13 s (bands at 25 k-points) to 16 s (bands at 20 k-points) on 4 vCPUs, summing to 58 s.", "Gaussian-process model of a hybrid's correction to the bands, 5 runs: 1 to 2 s each on 4 vCPUs (AMD EPYC), summing to 9 s.", "HSE06+SOC single point with band energies, 4 runs (4 atoms, 147 k-points, light settings): from 23 s (bands at 12 k-points) to 27 s (bands at 18 k-points) on 16 vCPUs (AMD EPYC), summing to 1.7 min.", "BoltzTraP2, band interpolation and Boltzmann transport (4 atoms, 10 bands, 851 irreducible k-points): 49 s on 4 vCPUs (AMD EPYC).", "BoltzTraP2, band interpolation and search for valleys (4 atoms, 10 bands, 851 irreducible k-points): 40 s on 4 vCPUs (AMD EPYC).", "Together these used 59 vCPU-minutes."]}}